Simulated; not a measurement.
{"formula": "NiPt3Zn2", "space_group": "P4/mmm", "property": "magnetocrystalline anisotropy and orbital moments", "method": {"name": "r²SCAN with spin–orbit coupling, in the projected form, by second variation, summed by tetrahedra", "program": "dft", "known_error": "On 20 ferromagnetic metals in our tests, given their measured structures and orders, it had the measured easy direction for 16 and the anisotropy constant within a factor of two for 10, but another order can reverse its sign. r²SCAN has no unique form for spins that can tilt. On 60 random magnets with small cells, in the DFT code but with smearing, older PAW data and coarser k-meshes, the spin–orbit part in its multicollinear form, which we trust less, differed from the projected form's by a median of 21%, and had the other sign for 6. In the projected form, second variation came within 10% of self-consistent runs for 56 of the 58 of those that had both."}, "notes": ["These values belong to the calculated collinear order, which may well not be the real one, and another order would have others.", "With so heavy an element, second variation can be a third off a self-consistent result.", "The anisotropy is for 0 K, and includes the dipolar energy. We haven't tested the orbital moments against measurements.", "An element's sites are numbered as they come in the structure.", "The remaining notes are on the crystal's structure and ground state.", "r²SCAN can give a metal moments that are too large, or that the real one lacks, and can choose the wrong order."], "caution": "The crystal's structure or ground state is in some doubt; see the notes after the results.", "structure": {"cell": {"a": 3.093, "c": 8.658}, "sites": [["Ni", "1a", 0, 0, 0], ["Pt", "1d", 0.5, 0.5, 0.5], ["Pt", "2h", 0.5, 0.5, 0.1605], ["Zn", "2g", 0, 0, 0.3272]], "relaxed_in": "r²SCAN", "starting_structure": "a calculated one from the Alexandria database"}, "values": {"anisotropy_constant_MJ_per_m3": 3.95, "anisotropy_energy_meV_per_magnetic_atom": 2.0, "easy_axis": "c", "direction_is_clear_of_the_k_point_error": true, "orbital_moments_μB": {"spins along c": {"Ni": -0.001, "Pt2": 0.035}, "spins along a": {"Ni": 0.045, "Pt2": 0.033}}}, "ground_state": {"method": "r²SCAN", "program": "dft", "energy_above_hull_meV_per_atom": 49, "magnetic_order": "antiferromagnetic", "kind_of_order_is_decided_in_this_method": false}, "notes_on_the_results": {"notes": ["In the calculated order, spins are parallel out to 6.92 Å, and opposed in all of the Ni–Ni pairs at 8.66 Å and in none at 8.75 Å. The real crystal's pattern can be another.", "Spin–orbit coupling is added to the collinear state by second variation. In r²SCAN the spin moments within atomic spheres are Ni ±0.98, Pt2 ±0.11 μB.", "The easy axis is c. Spins at right angles to it, along a, cost 2.04 meV per magnetic atom more, so K = 3.95 MJ/m³, to within about 0.14 from the k-points and how they are summed.", "In meV per magnetic atom, the energy along a less that along c is made of +1.92 from spin–orbit coupling in second variation with smearing, +0.14 from removing the smearing and −0.01 from the dipolar fields between the atoms (without a sample's shape). Half the change in each element's spin–orbit energy is Ni −1.23, Pt +2.36, Zn +0.03. That splits what two elements cause together equally between them, and would add up to the first part if second order were exact. Here the shares add up to +1.16, which is far from it, so they are at best a rough guide to which element causes the anisotropy.", "Orbital moments are means over a site's atoms, projected on orthogonalised (Löwdin) atomic orbitals, in second variation, and positive where parallel to the atom's spin.", "The dipolar part is summed over the spin density of the run without spin–orbit coupling. It leaves out each atom's field on itself, taking an atom to be all the points that lie nearest to it.", "In its projected form, r²SCAN sees the spin density only along the direction that is being tested, so a tilt of the spins away from that direction has no exchange field.", "The finest k-mesh has 7,776 points. The directions' energies are summed on it by tetrahedra, which have no smearing but converge more slowly with the k-mesh. The density, the spin and orbital moments and the elements' shares have a Gaussian smearing of 0.1 eV. The PAW data and the cutoff, of 627 eV, are the defaults of the DFT code.", "The remaining notes are on the crystal's structure and ground state.", "The magnetic order is undecided, since the lowest states are too close to rank with confidence."]}, "run_times": {"this_property": ["r²SCAN single point (12 atoms, 288 k-points, spin-polarised): 27 s on 8 vCPUs (Intel Xeon).", "NumPy and SciPy, dipolar sum over the spin density: 6 s on 8 vCPUs (Intel Xeon).", "r²SCAN single point with force-theorem magnetic anisotropy, continued from the converged state, 2 runs (12 atoms, 288 k-points, spin-polarised): 4.5 min (2,304-point k-mesh for the non-self-consistent bands) and 12 min (7,776-point k-mesh for the non-self-consistent bands) on 8 vCPUs (Intel Xeon).", "Together these used 2.3 vCPU-hours."]}}